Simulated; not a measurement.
{"formula": "Ru6Ga5Sb", "space_group": "Immm", "property": "Bader charges", "method": {"name": "r²SCAN, with Bader's analysis of the density", "program": "our DFT code", "known_error": "In our tests on over 100 crystals, our DFT code's and VASP's mean charges of an element differed by 0.01 e in the median, and by about 0.3 e at most, in perchlorates, where our DFT code's match a calculation with all the electrons."}, "notes": ["A Bader charge is not an oxidation state: in a salt it's usually smaller, and in an alloy it also counts how the atoms share the space.", "Our own script averages the atoms' charges, and gives any maximum of the density on a bond between two like atoms of a non-metal or metalloid to those atoms.", "Electrons between the atoms, as in an electride, count as an atom's unless the density has a maximum there.", "The values leave out spin–orbit coupling."], "values": {"mean_charges_e": {"Ru": -0.57, "Ga": 0.57, "Sb": 0.58}, "mean_basin_volumes_Å3": {"Ru": 16.3, "Ga": 11.0, "Sb": 14.9}}, "structure": {"cell": {"a": 4.291, "b": 6.069, "c": 12.883}, "sites": [["Ru", "4g", 0, 0.2464, 0], ["Ru", "8l", 0, 0.2511, 0.3327], ["Ga", "2b", 0, 0.5, 0.5], ["Ga", "4i", 0, 0, 0.167], ["Ga", "4j", 0.5, 0, 0.3291], ["Sb", "2c", 0.5, 0.5, 0]], "relaxed_in": "r²SCAN", "starting_structure": "a calculated one from the Alexandria database"}, "ground_state": {"method": "r²SCAN", "program": "our DFT code", "energy_above_hull_meV_per_atom": 25, "magnetic_order": "none"}, "run_times": {"this_property": ["Our DFT code, r²SCAN single point with Bader charges (12 atoms, 540 k-points): 46 s on 4 vCPUs (AMD EPYC)."]}}